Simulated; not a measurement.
{"step": "CH3CHCH* → CH3CCH* + H*", "face": "NiAl(100)", "about": "Part of a network of reactions for the thermal atomic layer deposition of NiAl on itself. The slab was cut from the crystal at rev-vdW-DF2's lattice (a = 2.881 Å), and is 8.6 Å thick, with its lowest 57% of atoms held and Al outermost. In rev-vdW-DF2 its surface energy is 26% above that of the lowest face that was tried, (110), at chemical potentials midway between those of the film's equilibria with its two neighbouring solids. In rev-vdW-DF2's tests of this slab with Cl, CO and an adatom, a finer k-mesh than the energies' moved an energy of adsorption by up to 0.02 eV (1.4%), a wider cell (where the site was the same) by 0.007 eV (0.4%), and more held layers by 0.03 eV (1.9%), where the percentages are of those energies' mean size.", "method": "Plane-wave PAW DFT in our DFT code. rev-vdW-DF2 made the structures and vibrations, from starts that learned potentials proposed, and r²SCAN+rVV10, optB88-vdW and RPBE are single points on those structures. optB88-vdW is close kin to rev-vdW-DF2, so their agreement shows little, and RPBE has no dispersion, so it binds large fragments too weakly. A star marks what is adsorbed. Each fragment is alone in its cell on a clean face, where a film that grows is crowded and rough. Energies are electronic, with no zero-point energy unless they say so. The slab is Al48Ni36, with its lowest 48 atoms held, in a cell of 1.00 nm² by 25 Å, with a dipole correction. Its k-mesh is 2×2 shifted for structures and 3×3 shifted for energies, which are extrapolated from a Gaussian smearing of 0.2 eV. Each energy had a search for lower electronic states. rev-vdW-DF2's also tested for a magnet, and the other methods have spin only where it found one. Wavenumbers are with the slab held still, so by the reduced mass the stretch of a bond to one of its atoms is too low, by up to about half where that atom is much the lighter. Reactants and products are each at their lowest found, and apart, from runs that aren't among those timed here. Atoms count as bonded within 1.22 times the sum of their covalent radii plus 0.1 Å, and hollows of different stacking aren't told apart.", "search": "The learned potential PET-MAD began 18 scans and 40 guesses with the bonds half made, and refined the lowest, which it also tried at 24 other places. Another learned potential climbed from 32 copies of the lowest tops. DFT tried 1 of the lowest paths, and a lower one may exist. Moves between sites and conformers are taken to be faster than the step. One calculator jumped between all these structures, which is the likely cause of any warning on its trajectory's energy.", "known_errors": ["Against 15 barriers of small molecules on Ru, Rh, Ir and NiAl, derived from measurements (three are those of functionals that match molecular beams, one of them RPBE), the mean absolute error was 0.41 eV (46% of the mean size) in rev-vdW-DF2, 0.50 (55%) in r²SCAN+rVV10, 0.35 (39%) in optB88-vdW and 0.16 (18%) in RPBE. On average rev-vdW-DF2 put the 7 from the gas 0.56 eV (77%) too low, the 5 splittings on the surface 0.29 eV (31%) too low and the 3 recombinations 0.28 eV (22%) too high. In rev-vdW-DF2, 29 differences between them of over 0.2 eV (0.87 on average) were 58% off, and 86% had the right sign. So rev-vdW-DF2 missed our pass mark (0.2 eV and 25%, with differences under 50% off and 85% right in sign). RPBE met it. Trends between faces are barely tested. No measured case had a halogen, a precursor or a large ligand, or was on Mo or a silicide.", "A random 162 steps were searched again on PET-MAD alone, about three times as hard and from another seed. In rev-vdW-DF2 its top was over 0.1 eV lower (about 14% of a typical barrier) in 24, and that much higher in 11. Only 10 of the lower ones were converged saddles that lead to the products, and those were at most 0.5 eV lower.", "As a test of the program alone, VASP made r²SCAN+rVV10 single points on the same structures for 1099 steps of smaller fragments without spin. Its barriers differed from our DFT code's by a mean 0.004 eV (0.6% of their mean size), and by at most 0.03."], "outcome": "The top is a saddle that was converged on DFT's forces, with a negative curvature along its mode. DFT relaxations from its two sides gave the structures before and after it. Those could stop at 0.05 eV/Å, so either may be a shelf and no true minimum.", "top_above_the_reactants_eV": {"rev-vdW-DF2": 0.39, "r²SCAN+rVV10": 0.37, "optB88-vdW": 0.39, "RPBE": 0.42, "range": "0.05 eV, 13% of their mean size (0.02 eV without RPBE)"}, "reaction_energy_eV": {"rev-vdW-DF2": -0.33, "r²SCAN+rVV10": -0.27, "optB88-vdW": -0.38, "RPBE": -0.32, "range": "0.11 eV, 34% of their mean size (0.11 eV without RPBE)", "signs": "agree"}, "rates": {"about": "By transition-state theory, at kT/h over the highest in free energy of the top and the two sides, with no tunnelling, diffusion or count of equivalent paths. Where two fragments meet, a constant is per site, and is to be multiplied by both coverages. The adsorbate's atoms vibrate harmonically on a rigid slab, with imaginary modes and those under 50 cm⁻¹ raised to that, which understates the entropy of what is loosely bound.", "°C": [200, 300, 400], "forward": {"rev-vdW-DF2_zero_point_change_to_the_top_eV": -0.12, "rev-vdW-DF2_prefactor_over_the_top_at_300_°C_per_s": "1.0e+13", "log10_rate_constant_per_s": {"rev-vdW-DF2": [10.1, 10.7, 11.1], "r²SCAN+rVV10": [10.3, 10.8, 11.2], "optB88-vdW": [10.2, 10.7, 11.1], "RPBE": [9.8, 10.4, 10.9], "range": [0.5, 0.4, 0.3], "range_without_RPBE": [0.2, 0.1, 0.1]}}, "backward": {"rev-vdW-DF2_zero_point_change_to_the_top_eV": 0.01, "rev-vdW-DF2_prefactor_over_the_top_at_300_°C_per_s": "6.2e+12", "log10_rate_constant_per_s": {"rev-vdW-DF2": [5.0, 6.4, 7.3], "r²SCAN+rVV10": [5.9, 7.1, 7.9], "optB88-vdW": [4.5, 6.0, 7.0], "RPBE": [4.9, 6.3, 7.2], "range": [1.4, 1.1, 0.9], "range_without_RPBE": [1.4, 1.1, 0.9]}}}, "in_rev-vdW-DF2": {"apart": {"CH3CHCH*": "C to 2 Al; C to 1 Al", "CH3CCH*": "C to 2 Al (×2)", "H*": "H to 1 Al"}, "along_the_path": {"before": {"eV_against_the_top_on_the_structures_mesh": -0.38, "parting_C3–H4_Å": 1.16, "bonded": "C to 2 Al; C to 1 Al"}, "top": {"eV_against_the_top_on_the_structures_mesh": 0.0, "parting_C3–H4_Å": 1.73, "bonded": "C to 2 Al; C to 1 Al; H to 1 Al"}, "after": {"eV_against_the_top_on_the_structures_mesh": -0.36, "parting_C3–H4_Å": 2.96, "bonded": "C to 2 Al (×2); H to 1 Al"}}, "at_the_top": {"bonds_to_the_slab_Å": {"C1–Al(s)": [2.04, 2.08], "C3–Al(s)": [2.07], "H4–Al(s)": [1.66]}, "own_bonds_Å": {"C1–H2": 1.11, "C1–C3": 1.45, "C3–C5": 1.51, "C5–H6": 1.1, "C5–H7": 1.1, "C5–H8": 1.11}, "bader_charge_e": -2.24, "bader_charges_e": {"C1": -1.16, "H2": 0.0, "C3": -0.58, "H4": -0.54, "C5": 0.02, "H6": 0.01, "H7": 0.0, "H8": 0.02}, "work_function_eV": {"clean": 4.22, "with_it": 4.01}, "largest_move_of_a_slab_atom_Å": 0.24, "wavenumbers_cm-1": "686i 111 162 231 262 302 386 466 588 720 781 920 961 1023 1157 1185 1335 1408 1430 1587 2906 2915 2963 2994", "structure_Å": "C1 0.00 0.00 1.52; H2 -0.40 0.43 2.46; C3 0.98 -1.05 1.69; H4 2.54 -0.30 1.62; C5 1.21 -1.59 3.08; H6 1.21 -0.80 3.85; H7 2.15 -2.17 3.15; H8 0.38 -2.28 3.31; Al(s) -1.19 -0.73 0.03; Al(s) 0.36 1.44 0.06; Al(s) 1.24 -2.28 0.04; Al(s) 2.88 -0.03 0.01"}}, "run_times": ["a search for a fragment's poses with the learned potential PET-MAD (92 atoms): 332 s on 16 vCPUs (AMD EPYC).", "a search for a step's saddles with the learned potential PET-MAD (92 atoms): 1,136 s on 16 vCPUs (AMD EPYC).", "rev-vdW-DF2 search for a saddle and its ends in our DFT code, with the learned potential PET-MAD choosing the steps (92 atoms): 289 s on 16 vCPUs (AMD EPYC).", "rev-vdW-DF2 relaxation of a slab in our DFT code (84 atoms): 53 s on 16 vCPUs (Intel Xeon).", "rev-vdW-DF2 single point on a slab in our DFT code, with a search for lower electronic states, 3 runs (84 to 92 atoms): 25 to 516 s each on 16 vCPUs (AMD EPYC, Intel Xeon).", "r²SCAN+rVV10 single point on a slab in our DFT code, with a search for lower electronic states, 2 runs (84 to 92 atoms): 149 to 214 s each on 16 vCPUs (Intel Xeon).", "optB88-vdW single point on a slab in our DFT code, with a search for lower electronic states, 2 runs (84 to 92 atoms): 37 to 90 s each on 16 vCPUs (AMD EPYC, Intel Xeon).", "RPBE single point on a slab in our DFT code, with a search for lower electronic states, 2 runs (84 to 92 atoms): 58 s each on 16 vCPUs (Intel Xeon).", "searches for saddles and their ends with a learned potential, and not DFT (92 atoms): 18 s on one shared H100.", "rev-vdW-DF2 force constants of an adsorbate by finite differences in our DFT code, 2 runs (92 atoms): 327 to 573 s each on 16 vCPUs (AMD EPYC, Intel Xeon)."]}